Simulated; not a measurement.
{"formula": "LiCaP3O9", "space_group": "P-1", "property": "Bader charges", "method": {"name": "r²SCAN, with Bader's analysis of the density", "program": "our DFT code", "known_error": "In our tests on over 100 crystals, our DFT code's and VASP's mean charges of an element differed by 0.01 e in the median, and by about 0.3 e at most, in perchlorates, where our DFT code's match a calculation with all the electrons."}, "notes": ["A Bader charge is not an oxidation state: in a salt it's usually smaller, and in an alloy it also counts how the atoms share the space.", "Our own script averages the atoms' charges, and gives any maximum of the density on a bond between two like atoms of a non-metal or metalloid to those atoms.", "The remaining notes are on the crystal's structure and ground state.", "The gap in r²SCAN is typically 20 to 30% too narrow, by our tests."], "values": {"mean_charges_e": {"Li": 0.92, "Ca": 1.69, "P": 3.88, "O": -1.58}, "mean_basin_volumes_Å3": {"Li": 3.4, "Ca": 11.9, "P": 2.8, "O": 15.8}}, "structure": {"cell": {"a": 6.671, "b": 6.943, "c": 7.354, "alpha": 83.59, "beta": 81.11, "gamma": 81.9}, "sites": [["Li", "2i", 0.0332, 0.1662, 0.1743], ["Ca", "2i", 0.4831, 0.776, 0.8577], ["P", "2i", 0.0998, 0.6139, 0.212], ["P", "2i", 0.2821, 0.8443, 0.4482], ["P", "2i", 0.3495, 0.2924, 0.7705], ["O", "2i", 0.1382, 0.7602, 0.0498], ["O", "2i", 0.1376, 0.3628, 0.7031], ["O", "2i", 0.1652, 0.4028, 0.1917], ["O", "2i", 0.1829, 0.6691, 0.39], ["O", "2i", 0.2248, 0.8535, 0.6513], ["O", "2i", 0.2527, 0.022, 0.3174], ["O", "2i", 0.344, 0.1149, 0.9065], ["O", "2i", 0.4382, 0.4532, 0.8353], ["O", "2i", 0.4769, 0.2378, 0.5752]], "relaxed_in": "r²SCAN", "starting_structure": "a measured one from the Crystallography Open Database"}, "ground_state": {"method": "r²SCAN", "program": "our DFT code", "energy_above_hull_meV_per_atom": 0, "magnetic_order": "none"}, "run_times": {"this_property": ["Our DFT code, r²SCAN single point with Bader charges (28 atoms, 140 k-points): 27 s on 16 vCPUs (AMD EPYC)."]}}